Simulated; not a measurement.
{"title": "HF turning NH₂ into NH₃, with NH₃ as the proton's relay, on GaN(0001), with NH₂ on three in four of the top Ga atoms and NH₃ on the rest", "sort": "an anion's removal by an acid", "process": "chemical etching, by neutral molecules or atoms in a vacuum, with no ions, light or solvent", "equation": "*Ga + *NH₂ + HF(g) + NH₃(g) → *Ga–F + NH₃(g) + NH₃(g)", "notation": "A star marks an atom that is bound to the rest of the solid, a dot a dangling bond, and (g) one molecule or atom in the gas.", "surface": "GaN(0001), with NH₂ on three in four of the top Ga atoms and NH₃ on the rest.", "molecules": ["HF, hydrogen fluoride", "NH₃, ammonia"], "series": [{"series": "A molecule parts over two of the surface's atoms (the etchant: HF; the surface: GaN(0001), with NH₂ on three in four of the top Ga atoms and NH₃ on the rest; the atoms to which its halves are drawn: Ga and NH₂)", "what_changes": "the proton's relay", "here": "NH₃"}, {"series": "A molecule parts over two of the surface's atoms (the etchant: HF; the proton's relay: NH₃; the atoms to which its halves are drawn: a cation and NH₂)", "what_changes": "the surface and its site", "here": "GaN(0001), with NH₂ on three in four of the top Ga atoms and NH₃ on the rest; Ga and NH₂"}], "method": {"slab": "The slab was cut from the bulk crystal, with 4 bilayers, and H on three in four of the back's N atoms, which fills its bands. The lowest 2 bilayers and those H are held. The best arrangements from annealing with the learned potential PET-MAD-S were at most 0.01 eV lower in DFT. For this record DFT relaxed all but the 57 held atoms of the slab's 144 (Ga₄₈N₆₀H₃₆), in a periodic cell of 11.01 by 11.01 Å at 120° (1.05 nm²) that is 27.5 Å high.", "dft": "Plane-wave PAW DFT, with a cutoff of 570 eV (around which the plane waves fade out), a 2×2 mesh of k-points shifted from Γ by 0.5 and 0.5 of a step, Gaussian smearing of 0.01 eV and a dipole correction. Each gas is one molecule in a box, at the same cutoff. Structures were converged on r²SCAN+rVV10's own forces, to 0.03 eV/Å unless a doubt says otherwise, by our optimiser, in which a learned potential only chooses the next point. Each energy is then a single point with a search for lower electronic states, magnetic ones included. The values in HSE06-D3(BJ), rev-vdW-DF2, RPBE and ωB97M-V are such single points on r²SCAN+rVV10's structures, and not those methods' own minima or saddles. RPBE has no dispersion term, so can put a state that dispersion binds, as it does a large adsorbed molecule, far too high. The values on a finer k-mesh are single points on the same structures.", "search": "Paths were searched with the potential PET-MAD (PET-MAD-S 1.6, learned from r²SCAN without spin), with D3(BJ) added. From 5 choices of reacting atoms it relaxed 161 poses with the bonds half made, tried to climb from 12 of them to saddles, and drove the bonds from 16 other starts, and found 25 paths, repeats included. The choices were of these sorts: over two bonded atoms; over two atoms that aren't bonded. 7 of the lowest paths were then tried in DFT. The record gives one that runs downhill from the gas if there is one, and otherwise the lowest, preferring those without side reactions. Each saddle has a negative curvature in DFT, and was followed down on both sides. A lower path, or another reaction altogether, may exist. Any barrier between the gas and the path's start wasn't searched for in DFT. Beside those counts, a second search from 31 new starts, with another learned potential, offered DFT two further paths. The lowest product was also sought by a second search, from new starts.", "zero_point_terms": "They are harmonic, from the vibrations of 19 atoms at and around the reacting bonds, with all the others held.", "warnings": "The optimiser's points go through the program's interface for dynamics, which can warn of a trajectory's energy whenever the search jumps to an unrelated structure. A real change of electronic state at a given structure shows against its single point, and is then listed as a doubt."}, "known_errors": ["This sort of step hasn't been checked against measurements. Where 17 saddles from the same search were set against experiments, mostly for small molecules on silicon and metals, r²SCAN+rVV10's energy from the gas was off by 0.38 eV on average (70% of their mean size), and too low in 16.", "In a random 44 steps with a whole barrier, a harder search from another seed moved that by a mean 0.04 eV (3%), and lowered no highest saddle by over 0.05 eV, but in two it found only a barrier 0.3 or 0.5 eV (5 or 48%) higher. Of eight with a partial or stray path, it lowered one by 1.05 eV (75% of those barriers' mean). Of 11 with no barrier, it gave a saddle in one. ", "Energies are electronic ones, extrapolated to no smearing, with no zero-point, thermal or entropy terms and no spin–orbit coupling. They hold for this slab and coverage, and the slab's size wasn't varied for this case."], "doubts": ["The slab is undoped, so the field of the crystal's spontaneous polarisation isn't screened by carriers.", "Some of these results are doubtful; see the notes after them."], "reacting_bonds": {"mechanism_searched": "The molecule's F goes to Ga. Its H goes to NH₂, which leaves as NH₃. The proton goes by way of NH₃, which takes it and gives up one of its own.", "site_and_mechanism": "over two atoms that aren't bonded", "bonds_to_form": ["Ga86–F145", "N147–H146", "N133–H148"], "bonds_to_break": ["F145–H146", "N147–H148"], "bonds_free_to_break_or_stay": ["N133–Ga93"]}, "outcome": "Two saddles were found on the path.", "values": [{"quantity": "barrier", "definition": "The energy of saddle 2 less that of intermediate 1. It's the path's largest rise from a minimum to a later saddle.", "eV": {"r²SCAN+rVV10": 1.26, "HSE06-D3(BJ)": 1.35, "rev-vdW-DF2": 1.37, "RPBE": 1.64, "ωB97M-V": 1.25, "r²SCAN+rVV10 on a finer k-mesh": 1.26}, "agreement": "The slab's 4 methods with dispersion span 0.12 eV, or 10% of r²SCAN+rVV10's value.", "zero_point_term_to_add_eV": {"r²SCAN+rVV10": 0.01}}, {"quantity": "saddle's energy from the gas", "definition": "The energy of saddle 2 less that of the reactants apart. It's negative where the saddle lies below the gas's level.", "eV": {"r²SCAN+rVV10": -0.13, "HSE06-D3(BJ)": 0.01, "rev-vdW-DF2": 0.07, "RPBE": 1.01, "ωB97M-V": 0.06, "r²SCAN+rVV10 on a finer k-mesh": -0.13}, "agreement": "The slab's 4 methods with dispersion disagree on the sign, and span 0.20 eV, or 154% of r²SCAN+rVV10's value. RPBE, without dispersion, has the opposite sign to r²SCAN+rVV10.", "zero_point_term_to_add_eV": {"r²SCAN+rVV10": 0.24}}, {"quantity": "reverse barrier", "definition": "The energy of saddle 1 less that of intermediate 1. It's the largest such rise on the way back from the path's end.", "eV": {"r²SCAN+rVV10": 0.76, "HSE06-D3(BJ)": 0.82, "rev-vdW-DF2": 0.73, "RPBE": 0.77, "ωB97M-V": 0.91, "r²SCAN+rVV10 on a finer k-mesh": 0.76}, "agreement": "The slab's 4 methods with dispersion span 0.18 eV, or 24% of r²SCAN+rVV10's value.", "zero_point_term_to_add_eV": {"r²SCAN+rVV10": -0.11}}, {"quantity": "adsorption energy", "definition": "The energy of the path's start less that of the reactants apart. It's negative where the gas binds, before it reacts. Only places near the reacting sites were searched.", "eV": {"HSE06-D3(BJ)": -1.05, "rev-vdW-DF2": -1.04, "RPBE": -0.54, "ωB97M-V": -0.99}, "zero_point_term_to_add_eV": {"r²SCAN+rVV10": 0.17}}, {"quantity": "reaction energy", "definition": "The energy of the products apart less that of the reactants apart. It's negative where the step releases energy. The surface after was relaxed from this path's end, and may not be in its lowest form.", "eV": {"r²SCAN+rVV10": -1.29, "HSE06-D3(BJ)": -1.15, "rev-vdW-DF2": -1.25, "RPBE": -1.54, "ωB97M-V": -1.24, "r²SCAN+rVV10 on a finer k-mesh": -1.29}, "agreement": "The slab's 4 methods with dispersion agree on the sign, and span 0.14 eV, or 11% of r²SCAN+rVV10's value. RPBE, without dispersion, has the same sign as r²SCAN+rVV10.", "zero_point_term_to_add_eV": {"r²SCAN+rVV10": 0.01}}, {"quantity": "reaction energy before anything leaves", "definition": "The energy of the path's end less that of the reactants apart.", "eV": {"r²SCAN+rVV10": -0.59, "HSE06-D3(BJ)": -0.34, "rev-vdW-DF2": -0.28, "RPBE": 0.67, "ωB97M-V": -0.41, "r²SCAN+rVV10 on a finer k-mesh": -0.59}, "agreement": "The slab's 4 methods with dispersion agree on the sign, and span 0.31 eV, or 53% of r²SCAN+rVV10's value. RPBE, without dispersion, has the opposite sign to r²SCAN+rVV10.", "zero_point_term_to_add_eV": {"r²SCAN+rVV10": 0.26}}, {"quantity": "desorption energy of what leaves", "definition": "The energy of the products apart less that of the path's end. It includes the surface's relaxation afterwards, and no barrier to it was searched for.", "eV": {"r²SCAN+rVV10": -0.7, "HSE06-D3(BJ)": -0.81, "rev-vdW-DF2": -0.97, "RPBE": -2.21, "ωB97M-V": -0.83, "r²SCAN+rVV10 on a finer k-mesh": -0.7}, "agreement": "The slab's 4 methods with dispersion agree on the sign, and span 0.27 eV, or 39% of r²SCAN+rVV10's value. RPBE, without dispersion, has the same sign as r²SCAN+rVV10.", "zero_point_term_to_add_eV": {"r²SCAN+rVV10": -0.25}}], "rate_constants": {"about": "log₁₀ of rates in s⁻¹ over one saddle at one site, by harmonic transition-state theory. Each takes its method's energies, and r²SCAN+rVV10's quantum vibrations of the atoms that the zero-point terms cover, with those under 50 cm⁻¹ raised to that. The spread is that of the methods with dispersion. It isn't the whole error, since tunnelling, other paths, anharmonic motion and the other atoms' entropy are left out. None is given where a barrier is too low for the theory, or from a molecule that the method binds by under 3kT. They haven't been checked against measurements, and aren't rates of growth or etching.", "tables": [{"of": "From intermediate 1 over saddle 2.", "rates": [{"celsius": 25, "log10_per_second": {"r²SCAN+rVV10": -8.6, "HSE06-D3(BJ)": -10.0, "rev-vdW-DF2": -10.4, "RPBE": -14.9, "ωB97M-V": -8.4}, "spread_in_decades": 2.0}, {"celsius": 250, "log10_per_second": {"r²SCAN+rVV10": 0.8, "HSE06-D3(BJ)": 0.0, "rev-vdW-DF2": -0.2, "RPBE": -2.8, "ωB97M-V": 0.9}, "spread_in_decades": 1.1}, {"celsius": 600, "log10_per_second": {"r²SCAN+rVV10": 5.7, "HSE06-D3(BJ)": 5.3, "rev-vdW-DF2": 5.1, "RPBE": 3.6, "ωB97M-V": 5.8}, "spread_in_decades": 0.7}]}]}, "states": {"about": "All of these are r²SCAN+rVV10's, unless a key names another method. An atom's number is its place in the cell, and a bonded neighbour is any atom within about 1.3 times the sum of the covalent radii, which at a saddle can be a mere contact. Energies count from the surface before the step, with any arriving gas far away. An imaginary wavenumber is from DFT's curvature along a direction that the optimiser's model gave, so its size is a lower limit. Stiff vibrations are the harmonic ones above 1300 cm⁻¹, of the atoms around the reacting bonds alone. A slab's gap and edges are those of the whole thin slab at its k-points, surface states and underside included, so they aren't the material's own. Those points omit Γ, so they can overstate even the slab's gap, and serve only to compare states. Where a molecule has no bound empty level, its LUMO is a state of its box. The dipole is the whole cell's, and is positive where its positive end is on top.", "in_order": [{"state": "the surface before the step", "is": "a minimum", "lengths_Å": {"N133–Ga93": 1.92}, "stiff_vibrations_per_cm": [1528, 1610, 3463, 3486, 3524, 3579], "bonded_neighbours_Å": {"Ga86": "N110 1.91, N77 1.94, N73 1.95, N74 1.96", "Ga93": "N133 1.92, N77 1.94, N81 1.95, N80 1.95", "N133": "H134 1.02, H135 1.02, Ga93 1.92"}, "bader_charges_e": {"Ga86": 1.69, "Ga93": 1.67, "N133": -1.3}, "gap_eV": {"r²SCAN+rVV10": 3.07, "HSE06-D3(BJ)": 3.78}, "band_edges_from_the_vacuum_eV": {"r²SCAN+rVV10": {"highest_filled": -5.35, "lowest_empty": -2.28}, "HSE06-D3(BJ)": {"highest_filled": -5.89, "lowest_empty": -2.11}}, "dipole_e_Å": -0.53}, {"state": "the first arriving gas", "is": "a molecule of HF", "lengths_Å": {"F145–H146": 0.92}, "stiff_vibrations_per_cm": [4095], "bonded_neighbours_Å": {"F145": "H146 0.92", "H146": "F145 0.92"}, "bader_charges_e": {"F145": -0.72, "H146": 0.72}, "homo_lumo_gap_eV": {"r²SCAN+rVV10": 9.73, "HSE06-D3(BJ)": 10.74}}, {"state": "the second arriving gas", "is": "a molecule of NH₃", "lengths_Å": {"N147–H148": 1.01}, "stiff_vibrations_per_cm": [1670, 1671, 3475, 3592, 3594], "bonded_neighbours_Å": {"N147": "H150 1.01, H148 1.01, H149 1.01", "H148": "N147 1.01"}, "bader_charges_e": {"N147": -1.05, "H148": 0.35}, "homo_lumo_gap_eV": {"r²SCAN+rVV10": 6.23, "HSE06-D3(BJ)": 6.76}}, {"state": "the path's start", "is": "a minimum", "lengths_Å": {"Ga86–F145": 4.66, "N147–H146": 1.5, "N133–H148": 2.08, "F145–H146": 1.01, "N147–H148": 1.03, "N133–Ga93": 1.94}, "bonded_neighbours_Å": {"Ga86": "N110 1.91, N77 1.94, N73 1.95, N74 1.96", "Ga93": "N133 1.94, N77 1.94, N81 1.94, N80 1.95", "N133": "H134 1.02, H135 1.02, Ga93 1.94", "F145": "H146 1.01", "H146": "F145 1.01", "N147": "H150 1.01, H149 1.01, H148 1.03", "H148": "N147 1.03"}, "bader_charges_e": {"Ga86": 1.68, "Ga93": 1.67, "N133": -1.32, "F145": -0.8, "H146": 0.69, "N147": -1.12, "H148": 0.43, "sum over the atoms from the gas": -0.03}, "gap_eV": {"r²SCAN+rVV10": 3.05, "HSE06-D3(BJ)": 3.77}, "dipole_e_Å": -0.4}, {"state": "saddle 1", "is": "a saddle", "energy_eV": -0.63, "lengths_Å": {"Ga86–F145": 4.2, "N147–H146": 1.09, "N133–H148": 1.32, "F145–H146": 1.42, "N147–H148": 1.29, "N133–Ga93": 1.97}, "angles_deg": {"H146–F145–Ga86": 110, "F145–H146–N147": 161, "H148–N147–H146": 100, "N147–H148–N133": 170, "Ga93–N133–H148": 145}, "imaginary_wavenumber_per_cm": 884, "bonded_neighbours_Å": {"Ga86": "N110 1.89, N77 1.95, N73 1.96, N74 1.96", "Ga93": "N77 1.93, N81 1.93, N80 1.95, N133 1.97", "N133": "H134 1.02, H135 1.03, H148 1.32, Ga93 1.97", "F145": "none", "H146": "N147 1.09", "N147": "H150 1.01, H149 1.01, H146 1.09, H148 1.29", "H148": "N147 1.29, N133 1.32"}, "bader_charges_e": {"Ga86": 1.68, "Ga93": 1.68, "N133": -1.32, "F145": -0.82, "H146": 0.57, "N147": -1.18, "H148": 0.51}, "gap_eV": {"r²SCAN+rVV10": 3.04, "HSE06-D3(BJ)": 3.77}, "dipole_e_Å": -0.62}, {"state": "intermediate 1", "is": "a minimum", "energy_eV": -1.4, "lengths_Å": {"Ga86–F145": 4.23, "N147–H146": 1.03, "N133–H148": 1.07, "F145–H146": 1.88, "N147–H148": 2.79, "N133–Ga93": 1.98}, "bonded_neighbours_Å": {"Ga86": "N110 1.90, N77 1.95, N73 1.95, N74 1.96", "Ga93": "N81 1.92, N77 1.92, N80 1.93, N133 1.98", "N133": "H135 1.02, H134 1.03, H148 1.07, Ga93 1.98", "F145": "none", "H146": "N147 1.03", "N147": "H149 1.01, H150 1.01, H146 1.03", "H148": "N133 1.07"}, "bader_charges_e": {"Ga86": 1.68, "Ga93": 1.69, "N133": -1.29, "F145": -0.81, "H146": 0.45, "H148": 0.54}, "gap_eV": {"r²SCAN+rVV10": 3.07, "HSE06-D3(BJ)": 3.78}, "dipole_e_Å": -0.72}, {"state": "saddle 2", "is": "a saddle", "energy_eV": -0.13, "lengths_Å": {"Ga86–F145": 2.7, "N147–H146": 1.02, "N133–H148": 1.03, "F145–H146": 2.14, "N147–H148": 2.49, "N133–Ga93": 1.98}, "angles_deg": {"H146–F145–Ga86": 156, "F145–H146–N147": 135, "H148–N147–H146": 56, "N147–H148–N133": 129, "Ga93–N133–H148": 102}, "imaginary_wavenumber_per_cm": 146, "bonded_neighbours_Å": {"Ga86": "N110 1.91, N77 1.96, N74 1.97, N73 1.99", "Ga93": "N77 1.92, N81 1.93, N80 1.94, N133 1.98", "N133": "H135 1.02, H134 1.03, H148 1.03, Ga93 1.98", "F145": "none", "H146": "N147 1.02", "N147": "H149 1.01, H150 1.01, H146 1.02", "H148": "N133 1.03"}, "bader_charges_e": {"Ga86": 1.7, "Ga93": 1.7, "N133": -1.31, "F145": -0.84, "H146": 0.39, "N147": -1.09, "H148": 0.52}, "gap_eV": {"r²SCAN+rVV10": 3.06, "HSE06-D3(BJ)": 3.78}, "dipole_e_Å": -0.31}, {"state": "the path's end", "is": "a minimum", "energy_eV": -0.59, "lengths_Å": {"Ga86–F145": 2.17, "N147–H146": 1.01, "N133–H148": 1.02, "F145–H146": 3.9, "N147–H148": 2.29, "N133–Ga93": 2.06}, "bonded_neighbours_Å": {"Ga86": "N110 1.94, N77 1.97, N74 1.97, N73 2.01, F145 2.17", "Ga93": "N77 1.94, N81 1.94, N80 1.99, N133 2.06, F145 2.13", "N133": "H148 1.02, H135 1.03, H134 1.03, Ga93 2.06", "F145": "Ga93 2.13, Ga90 2.17, Ga86 2.17", "H146": "N147 1.01", "N147": "H146 1.01, H150 1.01, H149 1.01", "H148": "N133 1.02"}, "bader_charges_e": {"Ga86": 1.75, "Ga93": 1.75, "N133": -1.24, "F145": -0.83, "H146": 0.36, "N147": -1.07, "H148": 0.42}, "gap_eV": {"r²SCAN+rVV10": 3.06, "HSE06-D3(BJ)": 3.78}, "dipole_e_Å": 0.06, "other_bonds_since_the_reactants": "Ga90–F145 and Ga93–F145 formed"}, {"state": "the surface after the step", "is": "a minimum", "lengths_Å": {"Ga86–F145": 3.59}, "stiff_vibrations_per_cm": [1587, 3474, 3545], "bonded_neighbours_Å": {"Ga86": "N110 1.91, N77 1.95, N73 1.95, N74 1.95", "Ga93": "F145 1.85, N77 1.92, N81 1.92, N80 1.92", "F145": "Ga93 1.85"}, "bader_charges_e": {"Ga86": 1.68, "Ga93": 1.76, "F145": -0.8}, "gap_eV": {"r²SCAN+rVV10": 3.07, "HSE06-D3(BJ)": 3.78}, "band_edges_from_the_vacuum_eV": {"r²SCAN+rVV10": {"highest_filled": -5.55, "lowest_empty": -2.48}, "HSE06-D3(BJ)": {"highest_filled": -6.11, "lowest_empty": -2.32}}, "dipole_e_Å": -0.65, "other_bonds_since_the_reactants": "Ga93–F145 formed"}, {"state": "the first leaving gas", "is": "a molecule of NH₃", "lengths_Å": {"N133–H148": 1.01}, "stiff_vibrations_per_cm": [1669, 1669, 3475, 3591, 3592], "bonded_neighbours_Å": {"N133": "H134 1.01, H135 1.01, H148 1.01", "H148": "N133 1.01"}, "bader_charges_e": {"N133": -1.05, "H148": 0.35}, "homo_lumo_gap_eV": {"r²SCAN+rVV10": 6.23, "HSE06-D3(BJ)": 6.76}}, {"state": "the second leaving gas", "is": "a molecule of NH₃", "lengths_Å": {"N147–H146": 1.01}, "stiff_vibrations_per_cm": [1670, 1671, 3475, 3593, 3595], "bonded_neighbours_Å": {"H146": "N147 1.01", "N147": "H150 1.01, H149 1.01, H146 1.01"}, "bader_charges_e": {"H146": 0.35, "N147": -1.05}, "homo_lumo_gap_eV": {"r²SCAN+rVV10": 6.23, "HSE06-D3(BJ)": 6.76}}]}, "structures": {"about": "Positions in Å of the reacting groups and the atoms that hold them, with the vacuum along +z. The minima and saddles are r²SCAN+rVV10's. The slab is periodic in its plane, so two bonded atoms may be printed a cell apart.", "saddle 1": "N73 -1.85 6.35 14.73; N74 -1.82 9.52 14.75; N77 0.92 7.95 14.74; N80 3.66 9.53 14.72; N81 0.92 11.13 14.74; Ga86 -0.91 7.92 15.42; Ga90 -0.91 11.12 15.31; Ga93 1.82 9.54 15.37; N110 -0.85 7.65 17.29; N133 1.97 9.51 17.33; H134 1.93 8.52 17.57; H135 2.95 9.78 17.46; F145 -1.11 9.58 19.27; H146 0.16 10.05 19.68; N147 1.20 10.40 19.65; H148 1.52 10.04 18.45; H149 1.25 11.40 19.83; H150 1.76 9.92 20.34", "saddle 2": "N73 -1.85 6.33 14.72; N74 -1.80 9.53 14.80; N77 0.90 7.94 14.76; N80 3.68 9.54 14.68; N81 0.92 11.12 14.78; Ga86 -0.92 7.91 15.49; Ga90 -0.92 11.15 15.42; Ga93 1.85 9.52 15.32; N110 -1.02 7.28 17.29; N133 2.23 9.40 17.25; H134 2.25 8.40 17.51; H135 3.09 9.88 17.55; F145 -0.16 9.58 17.47; H146 0.34 10.13 19.47; N147 0.97 10.82 19.89; H148 1.35 9.74 17.67; H149 0.42 11.38 20.53; H150 1.64 10.32 20.45", "the path's end": "N73 -1.84 6.36 14.74; N74 -1.84 9.53 14.75; N77 0.92 7.92 14.74; N80 3.64 9.53 14.73; N81 0.94 11.15 14.74; Ga86 -0.90 7.96 15.50; Ga90 -0.89 11.09 15.41; Ga93 1.77 9.53 15.40; N110 -1.02 7.43 17.36; N133 2.32 9.43 17.38; H134 2.25 8.43 17.61; H135 3.25 9.80 17.59; F145 0.03 9.56 16.64; H146 0.18 10.56 20.41; N147 0.92 10.97 19.85; H148 1.62 9.89 17.96; H149 0.81 11.98 19.90; H150 1.79 10.76 20.34"}, "notes_on_the_results": {"doubts": ["What leaves is still bonded at the path's end (Ga93–N133), yet its leaving costs little or nothing. The surface's rearrangement afterwards probably hides that cost, so the desorption energy and the largest rise may be far too low."]}, "run_times": ["search for the step's paths with the learned potential PET-MAD and D3(BJ) (150 atoms): 6,232 s on 16 vCPUs (AMD EPYC).", "starts for a second search with the learned potential PET-MAD and D3(BJ) (150 atoms): 405 s on 8 vCPUs (Intel Xeon).", "searches for saddles and their ends with a learned potential, and not DFT (150 atoms): 116 s on one shared H100.", "single points on a second search's paths with the learned potential PET-MAD and D3(BJ) (150 atoms): 203 s on 4 vCPUs (AMD EPYC).", "r²SCAN+rVV10 relaxation, with the learned potential PET-MAD choosing the steps, 13 runs (142 to 150 atoms): 65 to 713 s each on 16 vCPUs (AMD EPYC, Intel Xeon).", "r²SCAN+rVV10 single point, with a search for lower electronic states, 18 runs (142 to 150 atoms): 111 to 441 s each on 16 vCPUs (AMD EPYC, Intel Xeon).", "r²SCAN+rVV10 relaxation of a molecule in the DFT code, with the learned potential PET-MAD choosing the steps, 6 runs (2 to 4 atoms): 11 to 97 s each on 8 vCPUs (AMD EPYC, Intel Xeon).", "r²SCAN+rVV10 single point of a molecule in the DFT code, with a search for lower electronic states, 10 runs (2 to 4 atoms): 13 to 63 s each on 8 vCPUs (AMD EPYC, Intel Xeon).", "r²SCAN+rVV10 search for saddles and their ends in the DFT code, with the learned potential PET-MAD choosing the steps (150 atoms): 2,341 s on 16 vCPUs (AMD EPYC).", "search for the lowest product with the learned potential PET-MAD and D3(BJ), 2 runs (146 to 150 atoms): 321 to 418 s each on 16 vCPUs (AMD EPYC, Intel Xeon).", "first guesses at the step's saddles with the learned potential PET-MAD and D3(BJ) (146 atoms): 298 s on 16 vCPUs (Intel Xeon).", "relaxations with a learned potential, and not DFT (142 atoms): 37 s on one shared H100.", "checks of the proposed structures with the learned potential PET-MAD and D3(BJ) (146 atoms): 31 s on 8 vCPUs (AMD EPYC).", "relaxations with the learned potential PET-MAD and D3(BJ) (142 atoms): 47 s on 8 vCPUs (Intel Xeon).", "rev-vdW-DF2 single point, with a search for lower electronic states, 2 runs (142 to 144 atoms): 82 to 293 s each on 16 vCPUs (AMD EPYC, Intel Xeon).", "RPBE single point, with a search for lower electronic states, 2 runs (142 to 144 atoms): 73 to 161 s each on 16 vCPUs (AMD EPYC, Intel Xeon).", "HSE06-D3(BJ) single point, with a search for lower electronic states (142 atoms): 1,735 s on 16 vCPUs (Intel Xeon).", "ωB97M-V single point, with a search for lower electronic states (142 atoms): 3,034 s on 16 vCPUs (AMD EPYC).", "r²SCAN+rVV10 single point, with a search for lower electronic states, 2 runs (142 to 144 atoms): 349 to 700 s each on 32 vCPUs (Intel Xeon).", "rev-vdW-DF2 single point of a molecule in the DFT code, with a search for lower electronic states, 4 runs (2 to 4 atoms): 9 to 16 s each on 8 vCPUs (AMD EPYC, Intel Xeon).", "RPBE single point of a molecule in the DFT code, with a search for lower electronic states, 4 runs (2 to 4 atoms): 6 to 8 s each on 8 vCPUs (AMD EPYC, Intel Xeon).", "HSE06-D3(BJ) single point of a molecule in the DFT code, with a search for lower electronic states, 4 runs (2 to 4 atoms): 10 to 18 s each on 8 vCPUs (AMD EPYC, Intel Xeon).", "ωB97M-V single point of a molecule in the DFT code, with a search for lower electronic states, 4 runs (2 to 4 atoms): 29 to 56 s each on 8 vCPUs (AMD EPYC, Intel Xeon).", "HSE06-D3(BJ) single point, with a search for lower electronic states (144 atoms): 25 s on one H200.", "ωB97M-V single point, with a search for lower electronic states (144 atoms): 53 s on one H200.", "rev-vdW-DF2 single points on 6 structures in the DFT code, with a search for lower electronic states (150 atoms): 624 s on 16 vCPUs (AMD EPYC).", "RPBE single points on 6 structures in the DFT code, with a search for lower electronic states (150 atoms): 1,723 s on 16 vCPUs (Intel Xeon).", "HSE06-D3(BJ) single points on 6 structures in the DFT code, with a search for lower electronic states (150 atoms): 7,949 s on 16 vCPUs (Intel Xeon).", "ωB97M-V single points on 6 structures in the DFT code, with a search for lower electronic states (150 atoms): 18,211 s on 16 vCPUs (AMD EPYC).", "r²SCAN+rVV10 single points on 6 structures in the DFT code, with a search for lower electronic states (150 atoms): 2,813 s on 32 vCPUs (Intel Xeon).", "r²SCAN+rVV10 force constants by finite differences in the DFT code, 7 runs (142 to 150 atoms): 1,128 to 4,380 s each on 16 vCPUs (AMD EPYC, Intel Xeon).", "r²SCAN+rVV10 force constants by finite differences in the DFT code, 4 runs (2 to 4 atoms): 25 to 72 s each on 8 vCPUs (AMD EPYC, Intel Xeon)."]}